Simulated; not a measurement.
{"formula": "C14H17NO2", "space_group": "P2_1", "property": "relaxed structure and formation energy", "method": {"name": "r²SCAN+rVV10", "program": "dft", "known_error": "On molecular and organic crystals with hydrogen in our tests, none with a Hubbard U, it put 14 formation energies 0.1 eV per atom below their measured enthalpies, and made volumes 5% too small, on average. Its competing phases and elements may have used any of our builds. Put on one zero, their energies agreed within 0.13 meV per atom in nine of ten, but about one magnetic run in fifty ended in another state."}, "notes": ["The hull is built from a list of measured and predicted phases of these elements, in the same method. Most of those were relaxed by a learned potential and then loosely by DFT, which in a few left the potential's cell as it was.", "The formation energy leaves out zero-point energy, which matters with so much hydrogen.", "The cohesive energy is relative to free atoms, and not to free molecules.", "An organic compound can lie far above the hull and still keep, since its bonds change only over high barriers.", "The groups are judged by their atoms' distances, and leave out bonds to metals.", "A label such as C1 counts that element's sites, in the structure's order.", "The formation energy is relative to graphite, H₂ molecules, O₂ molecules and N₂ molecules.", "Our list of phases has no other structure of this formula, so none was compared.", "In a crystal of molecules, the gap in r²SCAN+rVV10 was typically 35 to 45% narrower than by G₀W₀ in our tests."], "values": {"formation_energy_eV_per_atom": -0.178, "energy_above_hull_meV_per_atom": 150, "cohesive_energy_eV_per_atom": 4.83, "band_gap_eV": 4.59, "gap_is_direct": false, "least_direct_gap_eV": 4.65, "density_g_per_cm3": 1.33, "volume_Å3_per_atom": 8.49, "magnetic_order": "none", "covalent_groups_of_non_metals_per_formula_unit": {"C14H17NO2": 1}, "dimensions_of_bonding": 0, "is_polar": true, "nearest_neighbours_Å": {"C–H": 1.08, "C–O": 1.23, "C–N": 1.36, "C–C": 1.39}, "neighbours": {"C1, C3, C4, C6 and C7": "1 H at 1.08 to 1.09 Å and 2 C at 1.39 Å (C–C–C 120 to 121°)", "C2": "3 C (2 at 1.39 and 1 at 1.50 Å)", "C5": "1 H at 1.10 Å, 1 N at 1.46 Å and 2 C at 1.50 and 1.54 Å", "C8": "1 O at 1.23 Å, 1 N at 1.36 Å (O–C–N 121°) and 1 C at 1.52 Å", "C9": "2 H at 1.09 and 1.10 Å (111° apart), 1 O at 1.42 Å and 1 C at 1.54 Å (O–C–C 105°)", "C10": "3 H at 1.09 Å and 1 C at 1.52 Å", "C11": "1 H at 1.10 Å and 3 C (2 at 1.52 and 1 at 1.53 Å)", "C12 and C13": "2 H at 1.09 to 1.10 Å (107 to 109° apart) and 2 C at 1.50 to 1.53 Å (C–C–C 109 to 110°)", "C14": "1 H at 1.10 Å, 1 O at 1.41 Å, 1 N at 1.47 Å and 1 C at 1.50 Å", "H1, H2, H3, H4, H5, H6, H7, H8, H9, H10, H11, H12, H13, H14, H15, H16 and H17": "1 C at 1.08 to 1.10 Å", "O1": "1 C at 1.23 Å", "O2": "2 C at 1.41 and 1.42 Å (104° apart)", "N": "3 C (1 at 1.36, 1 at 1.46 and 1 at 1.47 Å)"}, "lowest_mixture_of_other_formulas": [{"formula": "CH4", "space_group": "I-43m", "share_of_atoms": 0.368, "formation_energy_eV_per_atom": -0.258, "structure_is_from": "the Materials Project"}, {"formula": "C", "share_of_atoms": 0.338}, {"formula": "NH3·H2O", "space_group": "Pbca", "share_of_atoms": 0.206, "formation_energy_eV_per_atom": -0.675}, {"formula": "H2O", "space_group": "R-3", "share_of_atoms": 0.088, "formation_energy_eV_per_atom": -1.067, "structure_is_from": "the Materials Project"}], "energy_above_that_mixture_meV_per_atom": 150}, "structure": {"cell": {"a": 7.388, "b": 8.125, "c": 10.024, "beta": 106.43}, "sites": [["C", "2a", 0.0236, 0, 0.0614], ["C", "2a", 0.0227, 0.5725, 0.7169], ["C", "2a", 0.0774, 0.5824, 0.8614], ["C", "2a", 0.133, 0.9765, 0.3497], ["C", "2a", 0.13, 0.6569, 0.6295], ["C", "2a", 0.1788, 0.9046, 0.129], ["C", "2a", 0.2329, 0.8918, 0.2732], ["C", "2a", 0.2202, 0.9319, 0.7278], ["C", "2a", 0.2543, 0.5363, 0.5749], ["C", "2a", 0.3441, 0.1784, 0.8763], ["C", "2a", 0.3753, 0.0617, 0.766], ["C", "2a", 0.4119, 0.3645, 0.308], ["C", "2a", 0.4267, 0.4882, 0.1975], ["C", "2a", 0.4578, 0.7237, 0.6936], ["H", "2a", 0.0166, 0.51, 0.0512], ["H", "2a", 0.0299, 0.7183, 0.5418], ["H", "2a", 0.1774, 0.9692, 0.4624], ["H", "2a", 0.1993, 0.6562, 0.913], ["H", "2a", 0.183, 0.4903, 0.4716], ["H", "2a", 0.1993, 0.2238, 0.8484], ["H", "2a", 0.2574, 0.8409, 0.0685], ["H", "2a", 0.2988, 0.4338, 0.6487], ["H", "2a", 0.2678, 0.3194, 0.2902], ["H", "2a", 0.3531, 0.8173, 0.3275], ["H", "2a", 0.3226, 0.5857, 0.1894], ["H", "2a", 0.3544, 0.1317, 0.6686], ["H", "2a", 0.3722, 0.1163, 0.9769], ["H", "2a", 0.3938, 0.4285, 0.0953], ["H", "2a", 0.4389, 0.284, 0.8883], ["H", "2a", 0.4565, 0.4226, 0.4106], ["H", "2a", 0.4818, 0.1407, 0.218], ["O", "2a", 0.0542, 0.9661, 0.7165], ["O", "2a", 0.4144, 0.6308, 0.5695], ["N", "2a", 0.2709, 0.7776, 0.7014]], "relaxed_in": "r²SCAN+rVV10", "before_relaxation": {"source": "a measured one from the Crystallography Open Database", "space_group": "P2_1", "cell": {"a": 7.487, "b": 8.4, "c": 10.324, "beta": 104.96}, "sites": [["C", "2a", 0.0173, 0, 0.0717], ["C", "2a", 0.0289, 0.5804, 0.7166], ["C", "2a", 0.0784, 0.5866, 0.8545], ["C", "2a", 0.119, 0.9841, 0.3462], ["C", "2a", 0.1312, 0.6678, 0.6301], ["C", "2a", 0.1627, 0.9047, 0.1353], ["C", "2a", 0.2148, 0.8971, 0.2724], ["C", "2a", 0.2258, 0.9316, 0.7257], ["C", "2a", 0.2475, 0.555, 0.5674], ["C", "2a", 0.3513, 0.1617, 0.8768], ["C", "2a", 0.381, 0.0544, 0.7656], ["C", "2a", 0.4158, 0.3625, 0.3135], ["C", "2a", 0.4278, 0.4798, 0.2044], ["C", "2a", 0.4535, 0.728, 0.6878], ["H", "2a", 0.0167, 0.5062, 0.0214], ["H", "2a", 0.0416, 0.7234, 0.5584], ["H", "2a", 0.1541, 0.978, 0.4393], ["H", "2a", 0.1775, 0.6498, 0.8985], ["H", "2a", 0.1805, 0.5256, 0.477], ["H", "2a", 0.223, 0.19, 0.8586], ["H", "2a", 0.2257, 0.8453, 0.0852], ["H", "2a", 0.2787, 0.4589, 0.6206], ["H", "2a", 0.2906, 0.3222, 0.2976], ["H", "2a", 0.3141, 0.8338, 0.3156], ["H", "2a", 0.3356, 0.5625, 0.1985], ["H", "2a", 0.3705, 0.1228, 0.6872], ["H", "2a", 0.3878, 0.1065, 0.9609], ["H", "2a", 0.4021, 0.4253, 0.1187], ["H", "2a", 0.4243, 0.2564, 0.881], ["H", "2a", 0.4483, 0.4148, 0.4001], ["H", "2a", 0.4918, 0.1556, 0.2382], ["O", "2a", 0.0639, 0.9677, 0.7162], ["O", "2a", 0.4104, 0.6427, 0.5661], ["N", "2a", 0.272, 0.7815, 0.7001]]}}, "measured": ["Measured at 294 K: a = 7.487 Å, b = 8.400 Å, c = 10.324 Å and β = 104.96° (Journal of Organic Chemistry, 2006; COD 4021684). The relaxed volume is 8.0% smaller. In the measured cell, the relaxed fractional coordinates put every atom but H within 0.17 Å of its measured place, and every H within 0.36 Å. A measured place of H is often rough, above all where it was found with X-rays, which hardly see H and put it too near the atom that it is bonded to."], "notes_on_the_results": {"notes": ["DFT reaches this structure both by itself and after a learned potential has taken the relaxation's first steps. No distortion of lower symmetry was looked for, except any that an order of spins or orbitals brings, so the crystal may be unstable against one.", "Its volume ends 8% smaller than in the measured structure from which it began. The calculation leaves out thermal and zero-point expansion.", "The strongest bonds, judged by their lengths, form separate C₁₄H₁₇O₂N groups, and the shortest contact between those is H–H at 2.12 Å. Between atoms other than H it is C–O at 3.21 Å.", "No moments survive from a start with parallel spins.", "The band gap is indirect, from the zone-boundary point k = (0, 0, 0.5) to the zone-boundary point k = (0.5, 0, −0.5). The least direct gap lies at a point near k = (0.11, 0, −0.33). Here k is in the reciprocal axes of the conventional cell."]}, "run_times": {"relaxation_and_ground_state": ["The learned potential PET-MAD, first guess at the structure, which DFT may not use (68 atoms): 63 s on 4 vCPUs (AMD EPYC).", "r²SCAN+rVV10 single point, 2 runs (68 atoms, 18 k-points, spin-polarised): 19 to 30 s each on 16 vCPUs (Intel Xeon).", "r²SCAN+rVV10 relaxation, 3 runs (68 atoms): from 28 s (72 k-points, 2 steps) to 53 s (18 k-points, 14 steps) on 16 vCPUs (Intel Xeon), summing to 1.9 min.", "r²SCAN+rVV10 single point with band energies, 3 runs (68 atoms, 3×3×3 k-mesh): from 28 s (bands at 11 k-points) to 61 s (bands at 69 k-points) on 16 vCPUs (Intel Xeon), summing to 2.0 min.", "Together these used 81 vCPU-minutes."]}}